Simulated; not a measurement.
{"formula": "GdYZr2Sb2", "space_group": "I4mm", "property": "Mössbauer parameters", "of": {"nucleus": "155Gd"}, "method": {"name": "r²SCAN+rVV10", "program": "dft", "known_error": "In our tests its isomer shifts missed 17 measured ones by 0.02 mm/s on average, of a range of 0.7."}, "notes": ["The parameters are for atoms at rest. Velocities are for the γ ray of 86.5 keV. The coupling is eQVzz, for the ground level's tabulated quadrupole moment Q of +1270 mb (Stone, IAEA, INDC(NDS)-0833, 2021).", "The isomer shift is against a source in SmPd₃, from the density at the nucleus by a straight line that is fitted to the measured shifts of 17 sites. Thirteen of those sites are in closely related silicides, and none is in an oxide. In our tests on three metals, Vzz was 0.4 to 1.6 times the measured one.", "Spin–orbit coupling is left out, which can move the gradients at and beside Gd and Sb. In our tests it moved some heavy elements' by next to nothing, and Bi's in Bi₂Se₃ by over half.", "The gradients are those of the magnetic state, whose order, uneven filling of the orbitals or slight distortion can give a site a gradient or an asymmetry that the structure's symmetry forbids."], "caution": "The crystal's structure or ground state is in some doubt; see the notes after the results.", "values": {"sites": {"Gd": {"isomer_shift_mm_per_s": 0.53, "quadrupole_coupling_mm_per_s": -3.29, "Vzz_1e21_V_per_m2": -7.47, "asymmetry": 0, "Vzz_axis": "along c (towards a neighbouring Sb)"}}}, "structure": {"cell": {"a": 4.263, "c": 16.744}, "sites": [["Gd", "2a", 0, 0, 0], ["Y", "2a", 0, 0, 0.3558], ["Zr", "4b", 0, 0.5, 0.1785], ["Sb", "2a", 0, 0, 0.5478], ["Sb", "2a", 0, 0, 0.8091]], "relaxed_in": "r²SCAN+rVV10", "starting_structure": "a calculated one from the Open Quantum Materials Database"}, "ground_state": {"method": "r²SCAN+rVV10", "program": "dft", "energy_above_hull_meV_per_atom": 8, "magnetic_order": "antiferromagnetic", "kind_of_order_is_decided_in_this_method": false}, "notes_on_the_results": {"notes": ["No hyperfine field is given, since in our tests at Eu and Gd its contact part was 3 to 8 times the whole measured field.", "The remaining notes are on the crystal's structure and ground state.", "The magnetic order is undecided, since the lowest states are too close to rank with confidence.", "r²SCAN+rVV10 can choose the wrong magnetic order in a metal."]}, "run_times": {"this_property": ["r²SCAN+rVV10 single point with electric field gradients, 2 runs (12 atoms, spin-polarised): 22 s (288 k-points) and 32 s (676 k-points) on 16 vCPUs (AMD EPYC)."]}}